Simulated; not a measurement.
{"formula": "TiRhPdAl", "space_group": "I-4m2", "property": "optical response and colour of a metal", "method": {"name": "r²SCAN", "program": "dft", "known_error": "In our tests on 21 metals, its reflectance near 633 nm missed the measured one by 4 percentage points in the median, but by 19 to 28 in copper, TiN and AuAl₂, and in an earlier test by 38 in VN."}, "notes": ["The spectrum is that of independent particles, without local fields or spin–orbit coupling. The free electrons' damping isn't calculated, but taken as 0.1 eV. The transitions between bands are smeared by 0.1 eV, and their lifetimes, which would smooth peaks and dips, are left out.", "A reflectance is a flat surface's at normal incidence, and the colour is that of its mirror reflection in daylight. They and ε are means over polarisations. The film is free-standing and has that mean ε, and the sunlight is AM1.5G. The sphere is far smaller than the wavelength, and a value for a range is a mean over photon energy. The dip is the lowest clear local minimum from 390 to 750 nm, and its place is only rough.", "The lowest plasmon is taken as the first energy at which ε₁ rises through zero with an ε₂ under 2, or under 5 if that zero is sharp. The strongest peak of energy loss can lie far higher. Over 8 eV ε₁ often grazes zero, so the plasmon can be many eV wide, and another zero could have counted. Its energy hasn't been tested against measurement."], "values": {"unscreened_plasma_energy_of_free_electrons_eV": 2.42, "least_unscreened_plasma_energy_over_polarisations_eV": 1.9, "polarisation_of_plasmon_and_onset": "along c", "lowest_plasmon_eV": 13.06, "interband_onset_eV": null, "reflectance_percent": {"450 nm": 50, "550 nm": 51, "633 nm": 50, "650 nm": 50}, "permittivity_at_633_nm": {"ε1": 8.7, "ε2": 22}, "dip_in_reflectance": {"wavelength_nm": 470, "reflectance_percent": 46}, "interband_ε2": {"0.5 eV": 43, "0.75 eV": 31, "1 eV": 29, "1.25 eV": 27, "1.5 eV": 27, "2 eV": 22, "3 eV": 21, "5 eV": 8.6}, "colour_CIELAB": {"L*": 76, "a*": 1, "b*": 1, "C*": 2}, "sunlight_absorbed_by_an_opaque_piece_percent": 47, "daylight_through_a_10_nm_film_percent": 21, "width_of_hyperbolic_range_eV": 0.0, "absorption_of_a_small_sphere_in_water_um2_per_um3": {"400 to 700 nm": 10, "700 to 1350 nm": 4.4}, "mean_interband_ε2_from_800_to_2500_nm": 30}, "structure": {"cell": {"a": 4.041, "c": 7.066}, "sites": [["Ti", "2a", 0, 0, 0], ["Rh", "2c", 0, 0.5, 0.25], ["Pd", "2d", 0, 0.5, 0.75], ["Al", "2b", 0, 0, 0.5]], "relaxed_in": "r²SCAN", "starting_structure": "a calculated one from the Alexandria database"}, "ground_state": {"method": "r²SCAN", "program": "dft", "energy_above_hull_meV_per_atom": 27, "magnetic_order": "none"}, "notes_on_the_results": {"notes": ["The free electrons' plasma energy is 2.42 eV (1.9 across c and 3.2 along c). The plasmon is given for light polarised along c, where the crystal conducts best. That polarisation's ε₁ first rises through zero at 0.80 eV, but with an ε₂ of 35 that is too damped to count as a plasmon. The lowest zero that is sharp, or has little loss, is the plasmon at 13.06 eV.", "Up to 8 eV, the mean ε₂ of the transitions between bands has a local peak of 23 at 3.2 eV. For light polarised along c, the ε₂ of the transitions between bands is already over 1 at 0.3 eV, the lowest energy that is looked at, so no onset is given. A clear window, in which it stays under 1 just above the plasmon, is looked for only where the plasmon lies under 5 eV.", "At 633 nm, by axis, ε is 8.5 + 26i across c and 9.1 + 14i along c. Depending on the polarisation, it reflects 54% across c and 42% along c, a contrast of 12 points.", "The absorption of a small sphere of it in water has no strong, clear peak between 0.5 and 5 eV, but rises to 62 μm² per μm³ by 5 eV. The sphere's plasmon needs ε₁ near −3.5 and a small ε₂.", "From 0.3 eV, the lowest energy that is looked at, to 0.79 eV, ε₁ is negative for one polarisation and positive for another, and that is the widest of several such stretches. But to count as hyperbolic it has to be larger in size than ε₂ in both, and no such range is 0.05 eV wide. Within that stretch it comes nearest at 0.48 eV, where ε is 22 + 40i across c and −39 + 70i along c."]}, "run_times": {"this_property": ["r²SCAN single point with independent-particle optics (4 atoms, 972 k-points, 486-point k-mesh for the optics, 60 bands, k·p interpolation between the k-points): 38 s on 4 vCPUs (AMD EPYC)."]}}